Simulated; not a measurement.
{"material": "Im-3m W(111) on Pnma Ir₃Si₄(100)", "family": "joints between two conductors", "design": {"substrate": "Ir3Si4", "film": "W", "fit": 1}, "method": "One abrupt interface between two stoichiometric slabs in vacuum, at 0 K, with the film strained to the substrate. Indices are on the axes of each space group's standard setting. Each crystal was relaxed beforehand in r²SCAN+rVV10 in VASP. The learned potential PET-MAD ranked its faces and endings, and with D3 chose the arrangement, and but for magnetic metals and some other magnets set the film's thinning and inner displacements and each slab's far face, which DFT holds as they are. r²SCAN+rVV10 in our DFT code (PAW, 480 eV, dipole correction) relaxed up to 6 Å on each side of the interface, and the same atoms of each slab alone, for up to three pairs of endings. The values are those of the pair with the highest work of separation less the cost of its two cuts, which is the potential's less what the bare slabs gain in DFT.", "check_against_measurements": {"summary": "The works were compared with published values for 30 pairs. The 6 pairs of solid elements, whose values rest on estimated surface energies, were 0.27 J/m² off (root mean square), but the 24 of a metal on a carbide, nitride or boride, mostly measured as liquid drops and then raised by 28% (the median by which the solid metals' calculated surface energies exceed their liquids' measured surface tensions), were 1.3 J/m² too high on average, and their differences hardly beat predicting none (1.15 against 1.26 J/m²). The work functions of 41 faces, nearly all of elements, were 0.31 eV off, and 0.11 eV too low on average. Works between other compounds, and the distance, are unchecked. About a fifth of the library was added after this comparison: most of its magnets, ordered alloys and semimetals, every crystal of over 24 atoms, and those with Pr, Nd or a noble gas.", "properties": {"work of separation": {"bar": "missed, with an error in a change of 1.18 J/m², against a bar of 0.45 and 1.44 for predicting no change", "least_change_taken_as_resolved": "1.45 J/m²"}, "contact potential": {"bar": "missed, with an error in a change of 0.41 eV, against a bar of 0.30 and 0.82 for predicting no change", "least_change_taken_as_resolved": "0.45 eV"}}}, "warnings": ["Only those faces of Ir₃Si₄ that have small cells were tried, so it may have one of lower energy.", "Nothing tests how far the two crystals would react in time, or whether this interface could be grown. Other faces, endings or oxygen contents can give very different values."], "caution": "Some of these results are doubtful; see the notes after them.", "substrate": {"formula": "Ir3Si4", "space_group": "Pnma", "lattice_lengths_A": [18.859, 3.691, 5.79], "face": "(100)", "cells_in_the_ending": 1, "outer_planes_before_relaxing": "Si, Ir₂ at 1.0 Å, Si at 1.6 Å, Si at 2.6 Å", "on_the_relaxed_bare_face": "each element's outermost atom lies at a depth of 0.0 Å for Si and 1.2 Å for Ir", "bare_work_function_eV": 4.71}, "film": {"formula": "W", "space_group": "Im-3m", "lattice_lengths_A": [3.159, 3.159, 3.159], "face": "(111)", "cells_in_the_ending": 1, "outer_planes_before_relaxing": "W, W at 0.9 Å, W at 1.8 Å, W at 2.7 Å", "note": "The lattice lengths are the unstrained crystal's, and the bare levels the strained film's.", "bare_work_function_eV": 4.26}, "fit": "5 cells of W(111) on 4 of Ir₃Si₄(100), with [1-21] along [010], in 85.5 Å² and 177 atoms; the film is strained by +3.7% and −4.6% in the plane and +0.6% along its normal", "values": {"work_of_separation_J_per_m2": 4.79, "shortest_distance_across_A": 2.43, "contact_potential_eV": -0.45}, "standard_errors": {"work_of_separation_J_per_m2": 0.14, "contact_potential_eV": 0.09, "shortest_distance_across_A": 0.03}, "definitions": {"work_of_separation_J_per_m2": "The energy to part the interface into two relaxed slabs, with the film still strained.", "shortest_distance_across_A": "The shortest distance between an atom of the substrate and one of the film.", "contact_potential_eV": "The film's work function less the substrate's, on the bare faces that join.", "standard_errors": "Rough allowances for tied endings, a field in a slab, charge in r²SCAN's bands or a semimetal's gap on the k-mesh. They aren't statistical, and leave out the method's own error."}, "search": ["the learned potential PET-MAD, with D3's dispersion, relaxed 30 placings of 3 pairs of endings, and has a work of separation of 5.08 J/m² for this one", "Ir₃Si₄ ends, before relaxing and in one cell of its face, in Si, Ir₂ at 1.0 Å, Si at 1.6 Å, Si at 2.6 Å"], "other_endings": ["in the same DFT with Ir₃Si₄ ending in Si, Ir at 0.3 Å, Ir at 1.5 Å, Si at 1.9 Å, which ranks 0.01 J/m² behind: contact potential −0.45 eV and work of separation 4.65 J/m², with a bare work function of 4.71 eV for Ir₃Si₄ and W–Si nearest across (its joined cell's furthest atom, of Si, moved 2.68 Å; less sure, for a rearranged joined cell and the start of a reaction or of mixing)", "in the same DFT with Ir₃Si₄ ending in Si, Si at 1.0 Å, Ir₂ at 1.6 Å, Si at 2.6 Å, which ranks 0.14 J/m² behind: contact potential −0.28 eV and work of separation 4.52 J/m², with a bare work function of 4.53 eV for Ir₃Si₄ and W–Si nearest across (its joined cell's furthest atom, of Si, moved 1.75 Å; less sure, for a rearranged joined cell and the start of a reaction or of mixing)", "another pair of endings ties with the first, in this ranking or in the potential's alone, so its values could have come first"], "bonding": "shortest distance across 2.43 Å (W–Si, the film's atom first); contacts within 1.17 times their covalent radii and 0.7 Å of both atoms' shortest: W–Si 33.9 per nm² at 2.43–3.16 Å, W–Ir 25.7 per nm² at 2.53–3.34 Å", "structure": {"cell_A": [[-7.382, 0.0, 0.0], [-3.691, -11.58, 0.0], [0.0, 0.0, 43.2]], "symbols": "Si Ir Ir Si Si Si Ir Ir Si Si Si Ir Ir Si Si Ir Ir Si Si Si Ir Ir Si Si Si Ir Ir Si Si Ir Ir Si Si Si Ir Ir Si Si Si Ir Ir Si Si Ir Ir Si Si Si Ir Ir Si Si Si Ir Ir Si Si Ir Ir Si Si Si Ir Ir Si Si Si Ir Ir Si Si Ir Ir Si Si Si Ir Ir Si Si Si Ir Ir Si Si Ir Ir Si Si Si Ir Ir Si Si Si Ir Ir Si Si Ir Ir Si Si Si Ir Ir Si Si Si Ir Ir Si W W W W W W W W W W W W W W W W W W W W W W W W W W W W W W W W W W W W W W W W W W W W W W W W W W W W W W W W W W W W W W W W W", "substrate_atoms": 112, "positions_from_the_learned_potential_A": [[-4.62, -4.04, 6.77], [-6.46, -2.85, 7.71], [-4.62, -0.63, 7.66], [-6.47, -5.16, 8.1], [-4.62, -2.47, 9.23], [-4.62, -5.64, 9.94], [-6.46, -4.07, 10.33], [-4.61, -1.76, 11.51], [-6.46, -0.15, 11.85], [-6.46, -3.34, 12.63], [-4.61, -0.65, 13.63], [-6.46, -5.17, 14.2], [-4.61, -2.89, 14.24], [-6.46, -1.64, 15.26], [-4.61, -4.54, 16.01], [-6.46, -5.79, 17.02], [-4.61, -2.27, 17.06], [-6.46, -3.54, 17.64], [-4.61, -0.45, 18.63], [-4.62, -3.05, 19.42], [-6.44, -4.65, 19.75], [-4.62, -1.1, 20.97], [-6.54, -2.71, 21.3], [-6.44, -5.36, 22.07], [-4.7, -2.24, 23.1], [-6.65, -3.46, 23.58], [-8.09, -11.53, 23.75], [-6.38, -0.1, 25.0], [-8.31, -4.04, 6.77], [-2.77, -2.85, 7.71], [-0.93, -0.63, 7.66], [-2.78, -5.16, 8.1], [-0.93, -2.47, 9.23], [-8.31, -5.64, 9.94], [-2.77, -4.07, 10.33], [-0.92, -1.76, 11.51], [-2.77, -0.15, 11.85], [-2.77, -3.34, 12.63], [-0.92, -0.65, 13.63], [-2.77, -5.17, 14.2], [-0.92, -2.89, 14.24], [-2.77, -1.64, 15.26], [-8.3, -4.54, 16.01], [-2.77, -5.79, 17.02], [-0.92, -2.27, 17.06], [-2.77, -3.54, 17.64], [-0.92, -0.45, 18.63], [-8.32, -3.07, 19.4], [-2.78, -4.68, 19.73], [-0.98, -1.18, 20.9], [-2.78, -2.77, 21.32], [-2.72, -5.5, 21.97], [-1.05, -2.08, 23.25], [-2.91, -3.66, 23.56], [-4.67, -11.28, 23.31], [-2.53, -2.2, 25.26], [-4.62, -9.83, 6.77], [-6.46, -8.64, 7.71], [-4.62, -6.42, 7.66], [-6.47, -10.95, 8.1], [-4.62, -8.26, 9.23], [-4.62, -11.43, 9.94], [-6.46, -9.86, 10.33], [-4.61, -7.55, 11.51], [-6.46, -5.94, 11.85], [-6.46, -9.13, 12.63], [-4.61, -6.44, 13.63], [-6.46, -10.96, 14.2], [-4.61, -8.68, 14.24], [-6.46, -7.43, 15.26], [-4.61, -10.33, 16.01], [-6.46, -11.58, 17.02], [-4.61, -8.06, 17.06], [-6.46, -9.33, 17.64], [-4.61, -6.24, 18.63], [-4.59, -8.87, 19.39], [-6.47, -10.47, 19.73], [-4.62, -7.02, 20.95], [-6.46, -8.53, 21.22], [-6.55, -11.08, 22.0], [-4.73, -8.16, 23.23], [-6.24, -9.33, 24.7], [-4.58, -5.78, 23.55], [-6.29, -5.19, 25.11], [-8.31, -9.83, 6.77], [-2.77, -8.64, 7.71], [-8.31, -6.42, 7.66], [-10.16, -10.95, 8.1], [-8.31, -8.26, 9.23], [-8.31, -11.43, 9.94], [-10.15, -9.86, 10.33], [-8.31, -7.55, 11.51], [-2.77, -5.94, 11.85], [-10.15, -9.13, 12.63], [-8.3, -6.44, 13.63], [-10.15, -10.96, 14.2], [-8.3, -8.68, 14.24], [-2.77, -7.43, 15.26], [-8.3, -10.33, 16.01], [-10.15, -11.58, 17.02], [-8.3, -8.06, 17.06], [-10.15, -9.33, 17.64], [-8.3, -6.24, 18.63], [-8.32, -8.86, 19.37], [-10.14, -10.48, 19.73], [-8.27, -7.02, 20.9], [-2.73, -8.55, 21.32], [-10.03, -11.19, 22.04], [-7.97, -8.2, 23.35], [-10.11, -9.34, 23.58], [-8.33, -5.85, 23.51], [-2.52, -7.13, 24.85], [-1.46, -0.15, 36.43], [-2.64, -2.47, 35.7], [-3.87, -0.15, 34.9], [-8.79, -9.41, 33.92], [-2.63, -2.46, 33.01], [-3.86, -0.15, 32.09], [-1.39, -0.14, 31.17], [-2.62, -2.47, 30.27], [-3.84, -0.14, 29.36], [-1.38, -0.13, 28.45], [-2.61, -2.46, 27.66], [-3.86, -0.17, 26.58], [-1.4, -0.1, 25.77], [-5.15, -2.47, 36.43], [-6.33, -4.79, 35.7], [-7.56, -2.47, 34.9], [-1.41, -0.15, 33.92], [-6.32, -4.78, 33.01], [-7.55, -2.46, 32.09], [-5.08, -2.46, 31.17], [-6.31, -4.78, 30.25], [-7.52, -2.46, 29.34], [-5.08, -2.47, 28.4], [-6.27, -4.78, 27.56], [-7.5, -2.4, 26.52], [-5.02, -2.42, 25.65], [-5.15, -7.1, 36.43], [-6.33, -9.42, 35.7], [-7.56, -7.1, 34.9], [-8.79, -4.78, 33.92], [-6.32, -9.41, 33.01], [-7.55, -7.09, 32.09], [-5.08, -7.09, 31.17], [-6.31, -9.4, 30.25], [-7.54, -7.1, 29.3], [-5.07, -7.1, 28.41], [-6.28, -9.42, 27.5], [-7.54, -7.12, 26.46], [-4.98, -7.2, 25.79], [-8.84, -4.78, 36.43], [-2.64, -7.1, 35.7], [-3.87, -4.78, 34.9], [-5.1, -2.47, 33.92], [-2.63, -7.1, 33.01], [-3.86, -4.78, 32.09], [-8.77, -4.78, 31.17], [-2.62, -7.09, 30.23], [-3.84, -4.79, 29.33], [-8.77, -4.78, 28.41], [-2.59, -7.09, 27.46], [-3.84, -4.76, 26.45], [-8.71, -4.64, 25.77], [-8.84, -9.42, 36.43], [-6.33, -0.15, 35.7], [-3.87, -9.42, 34.9], [-5.1, -7.1, 33.92], [-6.32, -0.15, 33.01], [-3.86, -9.41, 32.09], [-8.77, -9.41, 31.17], [-6.31, -0.15, 30.26], [-3.84, -9.4, 29.33], [-8.74, -9.41, 28.43], [-6.3, -0.14, 27.56], [-3.8, -9.45, 26.55], [-8.68, -9.47, 25.78]], "relaxed_positions_A": [[-4.62, -4.04, 6.77], [-6.46, -2.85, 7.71], [-4.62, -0.63, 7.66], [-6.47, -5.16, 8.1], [-4.62, -2.47, 9.23], [-4.62, -5.64, 9.94], [-6.46, -4.07, 10.33], [-4.61, -1.76, 11.51], [-6.46, -0.15, 11.85], [-6.46, -3.34, 12.63], [-4.61, -0.65, 13.63], [-6.46, -5.17, 14.2], [-4.61, -2.89, 14.24], [-6.46, -1.64, 15.26], [-4.61, -4.54, 16.01], [-6.46, -5.79, 17.02], [-4.61, -2.27, 17.06], [-6.46, -3.54, 17.64], [-4.61, -0.45, 18.63], [-4.62, -3.04, 19.43], [-6.45, -4.64, 19.75], [-4.64, -1.08, 20.95], [-6.52, -2.69, 21.29], [-6.44, -5.34, 22.07], [-4.7, -2.2, 23.13], [-6.63, -3.44, 23.58], [-8.14, -11.49, 23.74], [-6.4, -0.08, 25.03], [-8.31, -4.04, 6.77], [-2.77, -2.85, 7.71], [-0.93, -0.63, 7.66], [-2.78, -5.16, 8.1], [-0.93, -2.47, 9.23], [-8.31, -5.64, 9.94], [-2.77, -4.07, 10.33], [-0.92, -1.76, 11.51], [-2.77, -0.15, 11.85], [-2.77, -3.34, 12.63], [-0.92, -0.65, 13.63], [-2.77, -5.17, 14.2], [-0.92, -2.89, 14.24], [-2.77, -1.64, 15.26], [-8.3, -4.54, 16.01], [-2.77, -5.79, 17.02], [-0.92, -2.27, 17.06], [-2.77, -3.54, 17.64], [-0.92, -0.45, 18.63], [-8.32, -3.06, 19.41], [-2.78, -4.67, 19.73], [-0.97, -1.14, 20.87], [-2.79, -2.73, 21.3], [-2.72, -5.47, 22.0], [-1.04, -2.07, 23.19], [-2.87, -3.6, 23.54], [-4.67, -11.32, 23.33], [-2.48, -2.2, 25.28], [-4.62, -9.83, 6.77], [-6.46, -8.64, 7.71], [-4.62, -6.42, 7.66], [-6.47, -10.95, 8.1], [-4.62, -8.26, 9.23], [-4.62, -11.43, 9.94], [-6.46, -9.86, 10.33], [-4.61, -7.55, 11.51], [-6.46, -5.94, 11.85], [-6.46, -9.13, 12.63], [-4.61, -6.44, 13.63], [-6.46, -10.96, 14.2], [-4.61, -8.68, 14.24], [-6.46, -7.43, 15.26], [-4.61, -10.33, 16.01], [-6.46, -11.58, 17.02], [-4.61, -8.06, 17.06], [-6.46, -9.33, 17.64], [-4.61, -6.24, 18.63], [-4.58, -8.84, 19.42], [-6.47, -10.41, 19.77], [-4.62, -6.95, 20.94], [-6.48, -8.45, 21.21], [-6.54, -11.14, 22.01], [-4.75, -8.1, 23.23], [-6.21, -9.36, 24.64], [-4.58, -5.77, 23.57], [-6.25, -5.08, 25.17], [-8.31, -9.83, 6.77], [-2.77, -8.64, 7.71], [-8.31, -6.42, 7.66], [-10.16, -10.95, 8.1], [-8.31, -8.26, 9.23], [-8.31, -11.43, 9.94], [-10.15, -9.86, 10.33], [-8.31, -7.55, 11.51], [-2.77, -5.94, 11.85], [-10.15, -9.13, 12.63], [-8.3, -6.44, 13.63], [-10.15, -10.96, 14.2], [-8.3, -8.68, 14.24], [-2.77, -7.43, 15.26], [-8.3, -10.33, 16.01], [-10.15, -11.58, 17.02], [-8.3, -8.06, 17.06], [-10.15, -9.33, 17.64], [-8.3, -6.24, 18.63], [-8.33, -8.84, 19.4], [-10.14, -10.46, 19.74], [-8.29, -6.97, 20.9], [-2.74, -8.5, 21.33], [-10.03, -11.13, 22.07], [-8.0, -8.18, 23.44], [-10.15, -9.29, 23.61], [-8.31, -5.86, 23.53], [-2.57, -7.05, 24.88], [-1.44, -0.15, 36.47], [-2.62, -2.47, 35.74], [-3.85, -0.15, 34.95], [-8.77, -9.41, 33.97], [-2.6, -2.46, 33.05], [-3.83, -0.15, 32.13], [-1.37, -0.14, 31.21], [-2.6, -2.47, 30.31], [-3.83, -0.13, 29.39], [-1.38, -0.13, 28.48], [-2.59, -2.44, 27.69], [-3.86, -0.15, 26.58], [-1.38, -0.07, 25.81], [-5.13, -2.47, 36.47], [-6.31, -4.79, 35.74], [-7.54, -2.47, 34.95], [-1.39, -0.15, 33.97], [-6.3, -4.78, 33.05], [-7.52, -2.46, 32.13], [-5.06, -2.46, 31.21], [-6.29, -4.78, 30.29], [-7.51, -2.47, 29.38], [-5.07, -2.46, 28.44], [-6.27, -4.79, 27.61], [-7.48, -2.43, 26.56], [-5.01, -2.43, 25.7], [-5.13, -7.1, 36.47], [-6.31, -9.42, 35.74], [-7.54, -7.1, 34.95], [-8.77, -4.78, 33.97], [-6.3, -9.41, 33.05], [-7.52, -7.09, 32.13], [-5.06, -7.09, 31.21], [-6.29, -9.4, 30.28], [-7.52, -7.1, 29.34], [-5.06, -7.1, 28.44], [-6.28, -9.43, 27.52], [-7.54, -7.12, 26.51], [-5.02, -7.19, 25.8], [-8.82, -4.78, 36.47], [-2.62, -7.1, 35.74], [-3.85, -4.78, 34.95], [-5.08, -2.46, 33.97], [-2.6, -7.1, 33.05], [-3.83, -4.78, 32.13], [-8.75, -4.78, 31.21], [-2.6, -7.09, 30.27], [-3.83, -4.78, 29.37], [-8.75, -4.78, 28.46], [-2.6, -7.09, 27.5], [-3.82, -4.74, 26.53], [-8.72, -4.64, 25.79], [-8.82, -9.42, 36.47], [-6.31, -0.15, 35.74], [-3.85, -9.42, 34.95], [-5.08, -7.1, 33.97], [-6.3, -0.15, 33.05], [-3.83, -9.41, 32.13], [-8.75, -9.41, 31.21], [-6.29, -0.14, 30.29], [-3.83, -9.4, 29.36], [-8.74, -9.41, 28.45], [-6.29, -0.14, 27.59], [-3.81, -9.43, 26.57], [-8.69, -9.47, 25.81]], "largest_force_eV_per_A": 0.044}, "notes_on_the_results": {"warnings": ["The joined cell has rearranged, moving an atom of Si in Ir₃Si₄ by 2.0 Å, and another search could end elsewhere.", "The crystals have begun to react or mix, and the values include that. These atoms have lost at least half of their shortest bonds to their own crystal, and are bonded to the other: 1 Ir of Ir₃Si₄ (from Si to W).", "Alone, the slab of Ir₃Si₄ has rearranged, moving an atom of Si by 1.4 Å, much as in the joined cell. Its bare levels are that slab's, and the work is measured against it."]}, "run_times": ["structure search with the learned potential PET-MAD and D3 (177 atoms): 582 s on 16 vCPUs (AMD EPYC).", "r²SCAN+rVV10 relaxation of a slab in our DFT code, 7 runs (65 to 177 atoms): 129 to 1,749 s each on 16 vCPUs (AMD EPYC, Intel Xeon).", "r²SCAN+rVV10 single point of a slab in our DFT code, 3 runs (177 atoms): 387 to 595 s each on 60 vCPUs (Intel Xeon).", "r²SCAN+rVV10 single point of a slab in our DFT code, 4 runs (65 to 112 atoms): 124 to 333 s each on 16 vCPUs (AMD EPYC)."]}